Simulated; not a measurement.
{"formula": "Ca2AuSn", "space_group": "P4/mmm", "property": "Bader charges", "method": {"name": "r²SCAN, with Bader's analysis of the density", "program": "our DFT code", "known_error": "In our tests on over 100 crystals, our DFT code's and VASP's mean charges of an element differed by 0.01 e in the median, and by about 0.3 e at most, in perchlorates, where our DFT code's match a calculation with all the electrons."}, "notes": ["A Bader charge is not an oxidation state: in a salt it's usually smaller, and in an alloy it also counts how the atoms share the space.", "Our own script averages the atoms' charges, and gives any maximum of the density on a bond between two like atoms of a non-metal or metalloid to those atoms.", "Electrons between the atoms, as in an electride, count as an atom's unless the density has a maximum there.", "The values leave out spin–orbit coupling."], "caution": "The crystal's structure or ground state is in some doubt; see the notes after the results.", "structure": {"cell": {"a": 5.388, "c": 3.571}, "sites": [["Ca", "2e", 0, 0.5, 0.5], ["Au", "1a", 0, 0, 0], ["Sn", "1c", 0.5, 0.5, 0]], "relaxed_in": "r²SCAN", "starting_structure": "a calculated one from the Alexandria database"}, "values": {"mean_charges_e": {"Ca": 1.37, "Au": -1.3, "Sn": -1.44}, "mean_basin_volumes_Å3": {"Ca": 14.5, "Au": 35.3, "Sn": 39.5}}, "ground_state": {"method": "r²SCAN", "program": "our DFT code", "energy_above_hull_meV_per_atom": 55, "magnetic_order": "none"}, "notes_on_the_results": {"notes": ["The remaining notes are on the crystal's structure and ground state.", "Another structure of this formula, one from Alexandria in space group P4/mmm too but with its atoms arranged differently, lies 19 meV per atom below the crystal."]}, "run_times": {"this_property": ["Our DFT code, r²SCAN single point with Bader charges (4 atoms, 1,944 k-points): 32 s on 4 vCPUs (Intel Xeon)."]}}